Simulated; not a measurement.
{"formula": "PNF2", "space_group": "Cmc2_1", "property": "point defect", "of": {"defect": "F on N's site"}, "method": {"name": "r²SCAN+rVV10 supercell at one k-point, searched from several starting structures in PBEsol, relaxed in VASP, given its energies by single points in our DFT code, corrected for its size, and set against HSE06's band edges", "program": "VASP 6.6.1 for the supercells' structures, with our DFT code for their energies, our DFT code for the band edges and the permittivity, and pydefect 0.10.1 for the correction", "known_error": "This sort of defect wasn't checked systematically, but donors' levels deeper than 0.1 eV were 0.4 eV from measured ones on average, and anion vacancies' 0.6 eV; formation energies were 0.5 eV off for Schottky and Frenkel pairs, nearly all in halides, and a like calculation of neutral oxygen vacancies was 0.8 eV off. All those tests but the oxygen vacancies' had VASP's energies for the supercells, and not our DFT code's. The cells weren't relaxed again in our DFT code, which would usually change the energies only slightly."}, "notes": ["Charges from +2 to −2 were calculated, in a supercell of 64 atoms whose images lie 9.8 Å apart. There, at one mean-value k-point, away from Γ, VASP relaxed 18 defect structures with PBEsol, and then, with r²SCAN+rVV10, the best at each charge that the defect held. A relaxation stops, often at its first step in the second functional, once it is predicted to gain under 4 meV more in the first or 8 meV in the second, and that gain is counted. One that runs out of steps may have up to 50 meV left. The size correction (after Kumagai and Oba) uses a static permittivity of 2.6 to 4.9 by axis.", "The remaining notes are on the crystal's structure and ground state.", "The gap of a halide in r²SCAN+rVV10 is typically 25 to 35% too narrow, by our tests."], "caution": "Some of these results are doubtful; see the notes after them.", "values": {"host_band_gap_eV": 7.66, "stable_charges": [1, 0], "further_charges_may_be_stable": true, "transition_levels": [{"charges": "+1/0", "above_valence_band_eV": 1.65, "below_conduction_band_eV": 6.02}], "formation_energy_with_fermi_level_at_valence_band_top_eV": {"+2": null, "+1": -0.34, "0": 1.31}, "formation_energy_with_fermi_level_in_mid_gap_eV": 1.31, "growth_for_these_energies": {"favours_the_defect": "most", "chemical_potentials_from_elements_at_0_K_eV": {"F": -3.39, "N": -1.07}, "in_equilibrium_with": ["elemental P", "solid PF₅ from the Materials Project"]}, "opposite_growth": {"chemical_potentials_from_elements_at_0_K_eV": {"F": -3.41, "N": -1.03}, "in_equilibrium_with": ["N₂ gas at 1000 K and 1 bar", "elemental P"], "adds_to_formation_energy_eV": 0.06}, "unpaired_electrons": {"+1": 1, "0": 0}}, "structure": {"cell": {"a": 8.373, "b": 5.143, "c": 4.907}, "sites": [["P", "4a", 0, 0.144, 0], ["N", "4a", 0, 0.0999, 0.3135], ["F", "8b", 0.1399, 0.3279, 0.9304]], "relaxed_in": "r²SCAN+rVV10", "starting_structure": "a calculated one from the Materials Project"}, "ground_state": {"method": "r²SCAN+rVV10", "program": "our DFT code", "energy_above_hull_meV_per_atom": 0, "magnetic_order": "none"}, "notes_on_the_results": {"notes": ["Aligned by the mean electrostatic potential, HSE06's valence-band top lies 0.71 eV below r²SCAN+rVV10's, and its conduction-band bottom 0.42 eV above r²SCAN+rVV10's, whose gap is 6.52 eV with the supercell's settings. Unless it is said below, a deep level stays put while those edges move, so its depth changes by that edge's shift.", "The formation energies and levels are from single points in our DFT code with r²SCAN+rVV10, at the same k-point, on the structures that VASP relaxed: the perfect cell's and the defect's at charges of +2, +1, 0, −1 and −2. The elements' energies are our DFT code's too, as the chemical potentials are. The structures, the spins, the orbitals that decide which states count and the relaxation that follows a capture are VASP's. So are r²SCAN's own gap and band edges above.", "At a charge of +1, with one unpaired electron and 67% of the atoms' spin on one P and one N, it has 1 P at 1.51 Å, where N had 2 P at 1.55 Å (of which 1 P is now 2.92 Å away), and lies 0.4 Å off the site, and one P atom has moved 1.0 Å away from the defect's site. At a charge of 0, it has 1 P at 1.58 Å, where N had 2 P at 1.55 Å (of which 1 P is now 2.63 Å away), and lies 1.8 Å off the site, and 2 F atoms have moved 1.0 to 1.2 Å off their sites. At a charge of −1, with one unpaired electron and 41% of the atoms' spin on one P, it has 1 P at 1.67 Å, where N had 2 P at 1.55 Å (of which 1 P is now 3.08 Å away), and lies 2.1 Å off the site, and one F atom has moved 1.2 Å off its site. At a charge of −2, it has 1 P at 1.71 Å, where N had 2 P at 1.55 Å (of which 2 P are now 2.70 to 3.23 Å away), and lies 2.1 Å off the site, and 2 F atoms have moved 0.6 to 0.7 Å away from the defect's site.", "At a charge of +2 it or the atoms near it can rearrange, but the best such structure that was found didn't come out stable: it has 2 P at 1.68 to 1.87 Å, where N had 2 P at 1.55 Å.", "The following capture's numbers are only for information, and aren't settled, since the energy of one of its two charges isn't. At a charge of −1 the defect can capture a hole from the valence-band top, which frees 5.82 eV. The atoms then move, by 6.4 amu^½ Å in mass-weighted distance, and give 2.35 eV to phonons, so the emission peaks at 3.47 eV. Of that relaxation, 0.30 eV is the correction for the cell's size, mostly for the ions' polarisation beyond it. The motion and its forces are only those within the cell. By the forces that set off that motion, the phonons' mean energy is 55 meV, and so the Huang–Rhys factor is 43. That makes the band 0.85 eV wide at half its height in the cold, and 0.95 eV at 300 K. The two states' parabolas cross 1.3 eV up, which is the classical barrier to capture without light. Any error in HSE06's gap passes into these energies.", "At a charge of −2 at least one starting structure didn't settle, or rearranged the whole cell, and is left out.", "At a charge of −1, but for the move of the conduction-band bottom to HSE06's, electrons are bound hardly more deeply than in the perfect crystal, if at all, and may lie on the host. So that charge isn't counted. Whether a charge more negative than 0 is stable isn't known, since that turns on an energy that this method can't give.", "These numbers aren't settled, and are only for information. With the Fermi level at the valence-band top, the formation energy came out at 7.12 eV at a charge of −1 and 12.98 eV at −2. Counted from the valence-band top, the runs put the level (0/−1) at 5.82 eV and the level (−1/−2) at 5.86 eV.", "F₂ and N₂ are taken as no richer than at 1000 K and 1 bar, and all else is at 0 K. With the Fermi level near enough to the valence-band top its energy may be below zero, and if so it would form until it had pushed the Fermi level back.", "The size correction reaches 2.5 eV, so the energy at a charge of +2 is less sure. At a charge of −1 and −2 it has moved so far that it is really an interstitial beside a vacancy. Only the nearest neighbours are listed, so longer bonds may be left out. HSE06 often makes so wide a gap too narrow, by a few tenths of an eV or, in the widest, by over 2 eV, so levels may lie further from one edge or both than is given, and one just inside the true gap may be missed. The edges' error also passes into the formation energies of charged states, and of those with a shallow or localised carrier.", "At one or more charges, the potentials at the distant atoms, on which the correction for the supercell's size is aligned, disagree among themselves. So that correction is unusually uncertain there, and the values that it's likeliest to spoil aren't given."]}, "run_times": {"this_property": ["Our DFT code, r²SCAN single point, 2 runs (8 atoms): 6 s (96 k-points) and 10 s (392 k-points) on 4 vCPUs (AMD EPYC).", "Our DFT code, r²SCAN single point with band energies, 2 runs (8 atoms, 96 k-points): 6 s (bands at 12 k-points) and 12 s (bands at 113 k-points) on 4 vCPUs (AMD EPYC).", "Our DFT code, HSE06 single point with band energies (8 atoms, 64 k-points, bands at 3 k-points): 26 s on 16 vCPUs (AMD EPYC).", "Our DFT code, r²SCAN single point with band energies (8 atoms, 180 k-points, bands at 4 k-points): 5 s on 4 vCPUs (AMD EPYC).", "Our DFT code, r²SCAN DFPT Γ-point phonons, permittivity and Born charges with their ground state (8 atoms, 96 k-points, further k-points of its own for the field's response): 13 s on 16 vCPUs (AMD EPYC).", "pydefect, finite-size charge corrections, 19 runs: 2 to 4 s each on 4 vCPUs (AMD EPYC), summing to 41 s.", "Our DFT code, r²SCAN+rVV10 single point, 6 runs (64 atoms, 1 k-point): from 24 s (charged cell) to 47 s (spin-polarised, charged cell) on 4 vCPUs (Intel Xeon), summing to 3.3 min.", "Our DFT code, r²SCAN+rVV10 single point with band energies (8 atoms, 180 k-points, bands at 4 k-points): 10 s on 4 vCPUs (Intel Xeon).", "Its runs, timed or not, include those on the perfect crystal, and any on an element, but not those behind its hull of competing phases."]}}